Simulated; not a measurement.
{"material": "amorphous SiO₂/largely crystalline HfO₂ with an oxide layer of 75% Ac and 25% Pb", "family": "dipole layers between amorphous silica and largely crystalline hafnia", "design": {"dopant": "Pb", "codopant": "Ac", "share": 75}, "added_cations_1e14_per_cm2": {"Ac": 5.44, "Pb": 1.81}, "method": "Learned potentials made this structure. NEP89 quenched the two films, and PET-MAD relaxed them, and then, with every mass set to 25 u, melted the middle of the stack at 5000 K, held it at 3200 K for 4.5 ps, cooled it to 1400 K in 9 ps and then to 100 K, and relaxed it. r²SCAN at 500 eV (PAW, Γ point, dipole correction) then relaxed it for up to 12 steps, towards 0.12 eV/Å. Atoms tagged 0 stayed where the potentials put them, and those tagged 2 moved as one body. The undoped stacks' and crystalline oxides' values were calculated beforehand in the DFT code, with the same PAW files. A threshold shift is the vacuum step of a blank, which is the same stack with a layer of HfO₂, less this stack's.", "check_against_measurements": "This method missed its check: for six elements, differences between mean shifts were 0.32 V off, where 0.25 was allowed and predicting no change gives 0.44. That supports a large change's direction, and not its size. The other quantities are unchecked. No measured shift was compared for Ac. No measured shift was compared for Pb.", "limits": "There is no silicon channel, gate metal or fixed charge, and the layer was put at the interface by hand. The potentials have no explicit long-range electrostatics. PET-MAD's energies favour large dipoles more than r²SCAN's do, so it probably exaggerates differences between layers. The slab's free faces can set its gap. The melt's height is fixed by an assumed volume for each oxide, which the added thickness mostly repeats.", "note": "This is one small glass. Its step scatters from glass to glass by 0.6 to 1.2 V, depending on the layer, so only the mean of many is a prediction. A state's shares are as the DFT code divides it among the atoms, and another division would give other shares.", "zero_of_the_shifts": "The blank only adds HfO₂ to HfO₂, which should shift nothing, yet its vacuum step lies 0.26 ± 0.05 V from that of the stack with no layer, for an unknown cause. So the zero of these shifts is unsure by about that much, and those from the blank were mostly more negative than the measured ones.", "threshold_shift_of_all_cells_V": {"mean": -0.815, "standard_error": 0.072, "cells": 127, "mean_from_the_stack_with_no_layer": -0.549}, "r2SCAN": {"vacuum_step_hafnia_less_silica_eV": 0.278, "slab_gap_eV": 3.011, "highest_filled_state_shares": {"Si": 0.0, "O": 0.93, "Hf": 0.04, "Ac": 0.02, "Pb": 0.0}, "lowest_empty_state_shares": {"Si": 0.04, "O": 0.41, "Hf": 0.0, "Ac": 0.0, "Pb": 0.55}, "threshold_shift_V": -1.526, "largest_force_left_eV_per_angstrom": 0.074, "dopants": {"Ac": {"effective_coordination_number": 5.77, "oxygen_bond_angstrom": 2.513, "share_of_its_oxygens_on_Si": 0.45, "share_of_its_oxygens_on_Hf": 0.52}, "Pb": {"effective_coordination_number": 4.47, "oxygen_bond_angstrom": 2.477, "share_of_its_oxygens_on_Si": 0.8, "share_of_its_oxygens_on_Hf": 0.2}}, "Si_O_Si_bridges": 41, "oxygens_on_one_Si": 14, "O_O_bonds": 0}, "structure_from_the_learned_potentials": {"cell_angstrom": [10.5, 10.5, 30.0], "elements": "Si O O O O O O Si O Si O O Si O Si Si O O O O O O O Si O Si Si Si O Si O O Si O Si O O O Si Si O O O O O O Si Si O O O O O O Si Si O O O O O Si Si O O O O Si O Si O Si Hf O O Hf O O Hf Hf Hf O O Hf O O Hf O O O O O O Hf Hf O O Hf O O O O O O O O Hf O O Hf O O Hf Hf O O Hf O O O O O O Hf O Hf O O O Hf O O O Hf Hf Hf Hf O O O O O Hf Hf O O Ac O Pb O O Ac Ac O Ac O O Pb O O O Ac Ac", "tags": "1110101010101110100110010101011000111110100101100001110011010011010000012111122211122211212122121112111211122212212212112221211112122121212122221111111111111111111", "positions_angstrom": [[6.29, 4.249, 11.771], [3.508, 2.09, 12.704], [6.571, 2.389, 15.365], [4.388, 4.452, 6.206], [1.866, 6.982, 11.017], [7.135, 4.186, 6.139], [6.755, 3.118, 12.803], [8.097, 5.47, 6.514], [4.86, 3.81, 11.054], [2.338, 1.19, 5.95], [6.44, 1.277, 9.964], [5.652, 2.505, 7.583], [5.723, 7.949, 9.742], [6.8, 6.73, 9.996], [7.567, 2.764, 14.168], [0.326, 8.301, 8.575], [8.774, 0.171, 10.772], [5.387, 7.601, 8.183], [7.51, 8.94, 7.117], [6.739, 0.013, 12.44], [10.349, 5.569, 15.49], [2.685, 3.723, 7.918], [7.8, 0.941, 7.707], [0.72, 3.654, 10.791], [9.202, 10.196, 5.561], [5.349, 6.019, 14.045], [0.176, 9.542, 5.893], [0.195, 6.693, 11.033], [9.549, 5.746, 5.813], [3.548, 2.812, 11.319], [8.624, 3.964, 14.455], [5.148, 8.707, 5.922], [6.307, 1.23, 8.355], [0.181, 9.492, 7.507], [2.558, 8.458, 10.575], [0.099, 2.749, 11.909], [10.056, 7.812, 9.933], [4.189, 7.951, 10.421], [7.288, 5.342, 9.268], [5.132, 10.328, 6.178], [0.505, 2.945, 15.503], [1.743, 5.409, 5.978], [5.978, 4.854, 8.42], [10.049, 6.878, 12.446], [0.517, 6.892, 7.785], [3.334, 2.005, 9.861], [9.823, 4.074, 15.578], [0.481, 6.482, 6.211], [0.49, 7.967, 5.425], [2.345, 2.781, 5.492], [3.814, 0.568, 5.632], [6.498, 9.257, 10.166], [1.883, 8.657, 9.099], [0.12, 5.144, 10.467], [2.765, 4.144, 6.348], [6.256, 7.944, 6.853], [7.411, 4.376, 10.57], [9.805, 7.658, 20.414], [8.501, 5.274, 8.089], [2.347, 4.0, 11.146], [6.557, 0.323, 5.515], [7.849, 10.387, 6.446], [7.192, 0.075, 10.852], [9.16, 3.623, 17.011], [1.267, 0.123, 5.32], [0.872, 2.754, 9.407], [5.297, 0.058, 7.804], [2.272, 2.344, 8.663], [1.971, 1.234, 7.534], [5.749, 4.013, 7.029], [7.004, 6.656, 6.234], [7.767, 10.408, 13.727], [9.942, 2.223, 24.244], [4.21, 2.723, 20.158], [1.624, 0.505, 16.862], [0.21, 1.936, 17.252], [4.348, 8.671, 19.838], [3.544, 3.972, 24.671], [2.102, 7.471, 23.149], [4.693, 5.72, 24.237], [0.482, 5.654, 20.494], [8.451, 1.409, 13.875], [9.462, 2.107, 18.91], [9.94, 5.723, 24.253], [5.942, 5.721, 22.652], [5.984, 0.47, 24.618], [2.99, 3.972, 19.176], [1.839, 4.062, 20.98], [8.793, 7.474, 24.68], [4.256, 5.692, 19.649], [8.796, 0.479, 24.679], [5.549, 0.517, 19.282], [8.794, 3.971, 24.674], [4.691, 9.218, 24.243], [0.581, 9.269, 20.631], [0.692, 9.216, 22.668], [9.593, 0.308, 16.809], [0.282, 2.041, 20.572], [3.461, 3.207, 17.412], [0.735, 3.974, 24.617], [9.681, 5.64, 18.893], [1.876, 7.401, 20.96], [7.03, 4.009, 20.958], [3.22, 9.219, 22.855], [7.171, 5.746, 18.871], [1.465, 8.938, 18.744], [3.004, 7.357, 19.134], [8.471, 2.224, 22.855], [0.736, 0.473, 24.617], [7.357, 7.473, 23.146], [9.861, 0.25, 20.554], [3.544, 7.471, 24.67], [9.943, 9.222, 24.254], [8.534, 3.953, 19.031], [8.47, 9.225, 22.868], [3.216, 5.721, 22.854], [6.157, 9.352, 20.384], [0.699, 2.222, 22.662], [7.21, 8.967, 18.723], [7.123, 0.504, 21.111], [0.69, 5.726, 22.666], [3.223, 2.22, 22.861], [5.985, 3.978, 24.618], [6.06, 2.153, 20.458], [3.545, 0.469, 24.674], [6.035, 5.726, 20.511], [1.466, 2.399, 18.91], [6.858, 2.777, 18.719], [1.797, 5.67, 18.883], [7.358, 0.474, 23.151], [1.894, 0.456, 20.957], [8.469, 5.724, 22.864], [5.984, 7.467, 24.613], [0.45, 9.271, 16.934], [7.355, 3.974, 23.146], [8.504, 7.354, 18.912], [4.691, 2.221, 24.25], [3.385, 7.604, 17.181], [5.945, 2.227, 22.667], [6.991, 7.459, 20.929], [0.734, 7.473, 24.627], [5.945, 9.217, 22.66], [2.106, 3.971, 23.145], [2.108, 0.47, 23.147], [6.546, 6.802, 14.862], [7.023, 9.876, 15.047], [3.29, 0.577, 18.634], [9.066, 9.497, 13.447], [3.419, 5.554, 9.701], [4.147, 7.147, 14.011], [9.352, 8.029, 17.243], [7.168, 0.784, 17.325], [0.138, 0.388, 12.15], [4.748, 4.685, 14.696], [4.105, 2.503, 15.22], [2.153, 9.626, 11.542], [9.777, 3.898, 20.696], [2.202, 6.337, 15.504], [0.944, 8.28, 15.338], [4.714, 0.384, 16.556], [5.993, 5.645, 12.543], [4.985, 8.664, 15.662], [9.002, 7.29, 14.53]]}, "structure_after_r2SCAN": {"cell_angstrom": [10.5, 10.5, 30.0], "elements": "Si O O O O O O Si O Si O O Si O Si Si O O O O O O O Si O Si Si Si O Si O O Si O Si O O O Si Si O O O O O O Si Si O O O O O O Si Si O O O O O Si Si O O O O Si O Si O Si Hf O O Hf O O Hf Hf Hf O O Hf O O Hf O O O O O O Hf Hf O O Hf O O O O O O O O Hf O O Hf O O Hf Hf O O Hf O O O O O O Hf O Hf O O O Hf O O O Hf Hf Hf Hf O O O O O Hf Hf O O Ac O Pb O O Ac Ac O Ac O O Pb O O O Ac Ac", "tags": "1110101010101110100110010101011000111110100101100001110011010011010000012111122211122211212122121112111211122212212212112221211112122121212122221111111111111111111", "positions_angstrom": [[6.342, 4.106, 11.671], [3.422, 1.901, 12.57], [6.653, 2.284, 15.206], [4.388, 4.452, 6.206], [1.902, 7.001, 10.998], [7.135, 4.186, 6.139], [6.797, 2.938, 12.649], [8.097, 5.47, 6.514], [4.889, 3.676, 10.998], [2.338, 1.19, 5.95], [6.454, 1.26, 9.953], [5.652, 2.505, 7.583], [5.763, 7.949, 9.732], [6.82, 6.708, 9.977], [7.64, 2.639, 14.012], [0.326, 8.301, 8.575], [8.85, 0.217, 10.674], [5.387, 7.601, 8.183], [7.51, 8.94, 7.117], [6.805, -0.106, 12.34], [10.43, 5.462, 15.262], [2.685, 3.723, 7.918], [7.8, 0.941, 7.707], [0.738, 3.668, 10.755], [9.202, 10.196, 5.561], [5.343, 5.901, 13.825], [0.176, 9.542, 5.893], [0.236, 6.66, 10.971], [9.549, 5.746, 5.813], [3.566, 2.709, 11.25], [8.688, 3.857, 14.216], [5.148, 8.707, 5.922], [6.307, 1.23, 8.355], [0.181, 9.492, 7.507], [2.597, 8.478, 10.558], [0.052, 2.862, 11.896], [10.069, 7.81, 9.924], [4.235, 7.98, 10.407], [7.299, 5.323, 9.258], [5.132, 10.328, 6.178], [0.607, 2.829, 15.184], [1.743, 5.409, 5.978], [5.978, 4.854, 8.42], [10.051, 6.683, 12.362], [0.517, 6.892, 7.785], [3.37, 1.945, 9.78], [9.929, 3.961, 15.291], [0.481, 6.482, 6.211], [0.49, 7.967, 5.425], [2.345, 2.781, 5.492], [3.814, 0.568, 5.632], [6.608, 9.244, 10.041], [1.891, 8.658, 9.085], [0.259, 5.156, 10.287], [2.765, 4.144, 6.348], [6.256, 7.944, 6.853], [7.458, 4.282, 10.476], [9.863, 7.52, 20.135], [8.501, 5.274, 8.089], [2.387, 3.927, 11.114], [6.557, 0.323, 5.515], [7.849, 10.387, 6.446], [7.283, 0.054, 10.775], [9.282, 3.485, 16.724], [1.267, 0.123, 5.32], [0.879, 2.698, 9.417], [5.297, 0.058, 7.804], [2.272, 2.344, 8.663], [1.971, 1.234, 7.534], [5.749, 4.013, 7.029], [7.004, 6.656, 6.234], [7.888, 10.265, 13.579], [9.975, 2.088, 23.948], [4.27, 2.596, 19.883], [1.734, 0.406, 16.545], [0.31, 1.827, 16.949], [4.395, 8.541, 19.571], [3.577, 3.836, 24.375], [2.135, 7.335, 22.853], [4.726, 5.585, 23.941], [0.528, 5.529, 20.194], [8.533, 1.283, 13.734], [9.522, 1.958, 18.595], [9.973, 5.587, 23.957], [5.975, 5.586, 22.356], [6.017, 0.334, 24.322], [3.049, 3.862, 18.924], [1.877, 3.926, 20.704], [8.826, 7.338, 24.384], [4.32, 5.567, 19.361], [8.829, 0.344, 24.383], [5.61, 0.386, 19.035], [8.826, 3.836, 24.378], [4.724, 9.082, 23.947], [0.639, 9.13, 20.337], [0.725, 9.08, 22.372], [9.708, 0.204, 16.479], [0.324, 1.903, 20.27], [3.456, 3.125, 17.17], [0.768, 3.838, 24.321], [9.74, 5.513, 18.595], [1.929, 7.274, 20.675], [7.08, 3.888, 20.683], [3.253, 9.084, 22.559], [7.233, 5.62, 18.566], [1.547, 8.829, 18.462], [3.07, 7.222, 18.841], [8.504, 2.088, 22.559], [0.769, 0.337, 24.321], [7.39, 7.337, 22.85], [9.913, 0.1, 20.229], [3.577, 7.335, 24.374], [9.976, 9.086, 23.958], [8.606, 3.811, 18.714], [8.503, 9.089, 22.572], [3.249, 5.585, 22.558], [6.21, 9.215, 20.094], [0.732, 2.086, 22.366], [7.259, 8.817, 18.445], [7.187, 0.367, 20.831], [0.723, 5.59, 22.37], [3.256, 2.084, 22.565], [6.018, 3.842, 24.322], [6.117, 2.027, 20.174], [3.578, 0.333, 24.378], [6.106, 5.589, 20.198], [1.521, 2.27, 18.643], [6.93, 2.66, 18.458], [1.842, 5.552, 18.608], [7.391, 0.338, 22.855], [1.929, 0.319, 20.68], [8.502, 5.588, 22.568], [6.017, 7.332, 24.317], [0.556, 9.177, 16.651], [7.388, 3.838, 22.85], [8.57, 7.226, 18.635], [4.724, 2.085, 23.954], [3.424, 7.478, 16.895], [5.978, 2.092, 22.371], [7.057, 7.312, 20.643], [0.767, 7.337, 24.331], [5.978, 9.081, 22.364], [2.139, 3.835, 22.849], [2.14, 0.334, 22.851], [6.491, 6.666, 14.705], [7.184, 9.649, 14.879], [3.343, 0.439, 18.414], [9.192, 9.395, 13.235], [3.481, 5.547, 9.844], [4.149, 7.013, 13.645], [9.457, 7.926, 16.998], [7.278, 0.632, 17.091], [0.236, 0.471, 12.148], [4.71, 4.555, 14.396], [4.132, 2.363, 15.038], [2.239, 9.649, 11.527], [9.825, 3.758, 20.389], [2.241, 6.212, 15.17], [1.027, 8.19, 15.067], [4.801, 0.276, 16.315], [6.075, 5.534, 12.364], [4.944, 8.607, 15.322], [8.972, 7.206, 14.434]]}, "run_times": ["melt and quench of 2 cells with the learned potential PET-MAD, 64 runs (163 atoms): 2,033 to 6,212 s each on 4 vCPUs (AMD EPYC, Intel Xeon).", "r²SCAN relaxation, 128 runs (163 atoms): 341 to 1,994 s each on 16 vCPUs (AMD EPYC, Intel Xeon).", "HSE06 single point, 4 runs (163 atoms): 802 to 1,280 s each on 16 vCPUs (AMD EPYC, Intel Xeon)."]}